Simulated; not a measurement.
{"formula": "AuInS", "space_group": "P2_1/c", "property": "point defect", "of": {"defect": "Cl on S's site"}, "method": {"name": "r²SCAN supercell at one k-point, searched from several starting structures in PBEsol, corrected for its size, and set against HSE06's band edges", "program": "VASP 6.6.1, with our DFT code for the band edges and the permittivity, and pydefect 0.10.1 for the correction"}, "notes": ["Charges from +1 to −1 were calculated, in a supercell of 48 atoms whose images lie 9.9 Å apart. There, at one mean-value k-point, away from Γ, VASP relaxed eleven defect structures with PBEsol, and then, with r²SCAN, the best at each charge that the defect held. A relaxation stops, often at its first step in the second functional, once it is predicted to gain under 4 meV more in the first or 8 meV in the second, and that gain is counted. One that runs out of steps may have up to 50 meV left. The size correction (after Kumagai and Oba) uses a static permittivity of 12 to 25 by axis.", "Only the nearest neighbours are listed, so longer bonds may be left out.", "The remaining notes are on the crystal's structure and ground state.", "The gap in r²SCAN is typically 20 to 30% too narrow, by our tests."], "caution": "Some of these results are doubtful; see the notes after them.", "structure": {"cell": {"a": 6.608, "b": 6.419, "c": 7.206, "beta": 114.58}, "sites": [["Au", "4e", 0.2342, 0.2417, 0.2561], ["In", "4e", 0.3674, 0.6139, 0.1963], ["S", "4e", 0.1397, 0.6263, 0.8017]], "relaxed_in": "r²SCAN", "starting_structure": "a calculated one from the Alexandria database"}, "values": {"host_band_gap_eV": 1.39, "stable_charges": [1, 0], "further_charges_may_be_stable": true, "transition_levels": [{"charges": "+1/0", "above_valence_band_eV": 1.37, "below_conduction_band_eV": 0.02, "kind": "shallow donor"}], "formation_energy_with_fermi_level_at_valence_band_top_eV": {"+1": -0.19, "0": 1.18, "-1": 2.85}, "formation_energy_with_fermi_level_in_mid_gap_eV": 0.5, "growth_for_these_energies": {"favours_the_defect": "most", "chemical_potentials_from_elements_at_0_K_eV": {"Cl": -1.69, "S": -0.91}, "in_equilibrium_with": ["the phases into which the crystal would decompose, in its place", "solid AuIn from our own calculations", "solid Au₁₀In₃ from the Materials Project", "solid In₂S₃ from the Materials Project", "solid InSCl from Alexandria"]}}, "ground_state": {"method": "r²SCAN", "program": "our DFT code", "energy_above_hull_meV_per_atom": 42, "magnetic_order": "none"}, "notes_on_the_results": {"notes": ["Aligned by the mean electrostatic potential, HSE06's valence-band top lies 0.21 eV below r²SCAN's, and its conduction-band bottom 0.05 eV above r²SCAN's, whose gap is 1.13 eV with the supercell's settings. These values leave out spin–orbit coupling, which hardly changes the ground state's gap. Unless it is said below, a deep level stays put while those edges move, so its depth changes by that edge's shift.", "The level (+1/0) is shallow: no deeper state of its electron was found by a search that began in PBEsol, and a hydrogen-like model with a calculated band mass of 0.41 free-electron masses binds it by roughly 0.018 eV. No negative state was found to be stable in the gap (though the crossing (+1/−1) lies only 0.13 eV inside the conduction band).", "At a charge of +1, it has 2 Au at 2.61 to 2.69 Å and 2 In at 2.67 to 2.84 Å, where S had 2 Au at 2.49 Å and 2 In at 2.56 to 2.61 Å.", "At a charge of −1 it or the atoms near it can rearrange, but the best such structure that was found misses being stable by 0.29 eV where it comes nearest: it has 2 Au at 2.55 to 2.72 Å and 1 In at 2.60 Å, where S had 2 Au at 2.49 Å and 2 In at 2.56 to 2.61 Å (of which 1 In is now 3.54 Å away), and one In atom has moved 0.9 Å away from the defect's site.", "These energies put the crystal 42 meV per atom above its competing phases of other formulas, so it is taken as level with them, which narrows the chemical potentials' range or fixes them.", "At a charge of −1 the extra electrons spread widely from each of the search's usual starting structures that settled in PBEsol, whose conduction band lies too low. So four distorted starting structures were relaxed again at a k-point where that band lies 0.08 eV higher. The lowest structure that kept those electrons localised gave no such state back at the usual k-point, with its atoms held. A DX centre isn't ruled out.", "Cl₂ is taken as no richer than at 1000 K and 1 bar, and all else is at 0 K. With the Fermi level less than 0.19 eV above the valence-band top its energy is below zero, so it would form until it had pushed the Fermi level back."], "on_the_method": {"known_error": "Twenty donors' levels were 0.15 eV from measured ones on average, but the seven deeper than 0.1 eV were 0.4 off and the worst 1.4; formation energies were 0.5 eV off for Schottky and Frenkel pairs, nearly all in halides, and a like calculation of neutral oxygen vacancies was 0.8 eV off."}}, "run_times": {"this_property": ["Our DFT code, r²SCAN single point (12 atoms, 36 k-points): 12 s on 4 vCPUs (Intel Xeon).", "Our DFT code, HSE06 single point with band energies (12 atoms, 64 k-points, bands at 7 k-points): 3.3 min on 16 vCPUs (AMD EPYC).", "Our DFT code, r²SCAN single point with band energies (12 atoms, 80 k-points, bands at 4 k-points): 20 s on 4 vCPUs (Intel Xeon).", "Our DFT code, r²SCAN DFPT Γ-point phonons, permittivity and Born charges with their ground state (12 atoms, 90 k-points, 7×7×7 k-mesh for the density and further k-points of its own for the field's response): 2.1 min on 16 vCPUs (AMD EPYC).", "pydefect, finite-size charge corrections, 11 runs: 1 to 3 s each on 4 vCPUs (AMD EPYC), summing to 22 s.", "Its runs, timed or not, include those on the perfect crystal, and any on an element, but not those behind its hull of competing phases."]}}